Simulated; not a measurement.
{"series": "Exchange of hydroxide, oxide or water for H₄SiO₄, to give Ta(V) with n × silicate, at a net charge of 0", "what_changes": "the number of ligands, n", "about": "These values are gathered from the members' own records, and the series may have further members that aren't given here. A pair of members is compared in the methods that have both. The methods disagree on it if two put it in opposite orders, each by more than any stated margin, and it's otherwise too close to tell if one is within that margin. Signs are counted likewise. A percentage is null where the mean size is within the margin. Agreement between methods doesn't show that they're right.", "quantities": [{"quantity": "log₁₀ K of exchange, with 12 outer waters", "methods_and_checks": ["Single points in def2-TZVPD and SMD water, with any CCSD(T) in a local approximation (DLPNO) and near its basis limit, on B3LYP-D4's structures and vibrations of the lowest forms that a learned potential proposed, at 25 °C. Any CCSD(T) has ωB97M-V's outer waters. All methods share their arrangements, which scatter by about 6 kJ/mol a solute, so small differences between members may be chance. We found too few measured constants of this sort to check it. As a rough guide, this is the check of our binding constants. Against 553 binding constants that were measured, or follow from measured constants, ωB97M-V's values with 12 outer waters were 2.5 powers of ten off on average (50% of their mean size), with a mean error of +1.8.", {"for": ["n = 1"], "about": "The local approximation can err more for a metal's oxo ions than for other species. On seven such reactions it was within 0.04 eV of canonical CCSD(T) for four, and off by 1.0, 2.2 and 2.3 powers of ten for the rest, the last being for HMnO₄'s pKa with no outer waters, which it puts at −2.0 against the canonical −4.3 (about 50% off)."}], "members": [{"member": "n = 1", "note": "[TaO(OH)₃(H₂O)₂] + H₄SiO₄ ⇌ [Ta(H₃SiO₄)(OH)₄(H₂O)] + H₂O.", "ωB97M-V": 4.1, "PBE0-D3(BJ)": 3.6, "r²SCAN-D4": 2.9}, {"member": "n = 2", "note": "[Ta(H₃SiO₄)(OH)₄(H₂O)] + H₄SiO₄ ⇌ [Ta(H₃SiO₄)₂(OH)₃(H₂O)] + H₂O.", "ωB97M-V": -1.0, "PBE0-D3(BJ)": -0.9, "r²SCAN-D4": -2.0}]}, {"quantity": "log₁₀ K of exchange, with no outer waters", "methods_and_checks": ["Single points in def2-TZVPD and SMD water, with any CCSD(T) in a local approximation (DLPNO) and near its basis limit, on B3LYP-D4's structures and vibrations of the lowest forms that a learned potential proposed, at 25 °C. Each species' form was chosen by ωB97M-V, allowing for outer waters, and so needn't be its lowest without them, or in another method. We found too few measured constants of this sort to check it. As a rough guide, this is the check of our binding constants. Against 553 binding constants that were measured, or follow from measured constants, ωB97M-V's values with no outer waters were 9.3 powers of ten off on average (185% of their mean size), with a mean error of +9.3.", {"for": ["n = 1"], "about": "The local approximation can err more for a metal's oxo ions than for other species. On seven such reactions it was within 0.04 eV of canonical CCSD(T) for four, and off by 1.0, 2.2 and 2.3 powers of ten for the rest, the last being for HMnO₄'s pKa with no outer waters, which it puts at −2.0 against the canonical −4.3 (about 50% off)."}], "members": [{"member": "n = 1", "note": "[TaO(OH)₃(H₂O)₂] + H₄SiO₄ ⇌ [Ta(H₃SiO₄)(OH)₄(H₂O)] + H₂O.", "ωB97M-V": 5.0, "PBE0-D3(BJ)": 5.0, "r²SCAN-D4": 5.0, "LC-ωPBE-D3(BJ)": 5.5}, {"member": "n = 2", "note": "[Ta(H₃SiO₄)(OH)₄(H₂O)] + H₄SiO₄ ⇌ [Ta(H₃SiO₄)₂(OH)₃(H₂O)] + H₂O.", "ωB97M-V": 2.2, "PBE0-D3(BJ)": 2.5, "r²SCAN-D4": 2.2, "LC-ωPBE-D3(BJ)": 2.5}]}, {"quantity": "the product's shortest bond from the centre to that ligand, in Å", "methods_and_checks": ["B3LYP-D4 in C-PCM water, with no outer waters. Each species' form was chosen by ωB97M-V, allowing for outer waters, and so needn't be its lowest without them, or in another method."], "members": [{"member": "n = 1", "note": "In [Ta(H₃SiO₄)(OH)₄(H₂O)].", "B3LYP-D4": 1.986}, {"member": "n = 2", "note": "In [Ta(H₃SiO₄)₂(OH)₃(H₂O)].", "B3LYP-D4": 1.956}]}]}